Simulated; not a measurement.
{"step": "Si–Si + H₂O → Si–OH + H–Si", "site": "a vacancy of O", "place": "0.3 Å into the Si₀.₅Ge₀.₅ from interface 1, the upper (001) face of Si₀.₅Ge₀.₅ under SiO₂", "stack": "HfO₂/SiO₂ on Si₀.₅Ge₀.₅(001)", "series": ["the reactions of one O vacancy (at O99, a vacancy of O) in a stack of HfO₂/SiO₂ on Si₀.₅Ge₀.₅(001), by the reagent", "the step Si–Si + H₂O → Si–OH + H–Si, at the O vacancy of amorphous SiO₂ in a stack of HfO₂/SiO₂ on Si₀.₅Ge₀.₅(001), by its depth at interface 1, the upper (001) face of Si₀.₅Ge₀.₅ under SiO₂", "Si–Si + H₂O → Si–OH + H–Si, at the vacancy that O99 leaves in a stack of HfO₂/SiO₂ on Si(001), and in stacks of the same bonding, by the channel's share of Ge"], "model": "The clean cell has 289 atoms and is 10.9 × 10.9 Å in the plane. It repeats 16 Å of Si₀.₅Ge₀.₅, 6 Å of amorphous SiO₂, 10 Å of amorphous HfO₂ and 6 Å of amorphous SiO₂, with no vacuum. The cell is a periodic stack of 16 Å of Si₀.₅Ge₀.₅(001), at Si's r²SCAN lattice in the plane, and 10 Å of amorphous HfO₂, of about 9.5 g/cm³, with 6 Å of amorphous SiO₂ between them on each side. The alloy is ordered, and its outermost plane on each face is all Si. The channel's two faces have 24 Si–O and 4 Si–H bonds, and 2 Si–Si between their own atoms. The film has just enough oxygen to close every shell. The learned potentials NEP89 and PET-MAD melted the film and cooled it over about 160 ps, with restraints that kept the faces' chosen bonds, the layers and a small dipole, and kept it from crystallising. It was chosen from several such quenches for a clean gap and a weak field in the channel, in r²SCAN, as HfO₂/SiO₂ on Si(001), whose elements were then changed. r²SCAN made and undid 12 defects in it, to let it settle, and relaxed its atoms and its period. A real interface has many local structures, and this is only one model.", "method": "Plane-wave PAW DFT in our DFT code, with waves that fade out about a cutoff of 510 eV and end at 561, the one k-point (¼, ¼, ¼) and 0.01 eV of Gaussian smearing. A model of springs sketched routes for this step, with its possible partners and the sides from which they meet. PET-MAD and another learned potential followed those, and proposed 8 routes. The meta-GGA r²SCAN took a single point at each one's top, and relaxed the ends of the lowest 5, with all atoms free in a fixed lattice. It ran a climbing-image nudged elastic band of five inner images on 2 of them, and the one with about the lowest top is given, with a preference for the named bonds and for low ends. That path dipped under an end, so it was run again from the dip. The screened hybrid HSE06 then relaxed that route's ends and band again. The values in the double range-separated hybrid HISS are single points on HSE06's structures. The values in r²SCAN+rVV10 and the GGA RPBE are single points on r²SCAN's structures. The periodic images of each stage's fitted dipole are removed by this study's own model of layered dielectrics. Every functional's start, top and end were solved with a search for lower electronic states. This is one step at one site of one model, and another mechanism can be lower. The energies have no vibrations, tunnelling or temperature.", "known_errors": "Against 10 measured activation energies of H₂'s reaction with dangling bonds and of the H's loss, with zero-point terms, HSE06 was 0.35 eV off on average (16% of their size). That missed our marks, but beat predicting no change between like cases. The others' mean misses were: HISS 0.36 eV (17%), r²SCAN 0.39 eV (18%). At the Si and Ge of a channel, its barriers counted from H₂ in the gas were on average 0.33 eV too low (21%), and its energies to free an H atom 0.48 eV too high (18%). Some of the measured barriers count from H₂ dissolved in the oxide, which could move that first error by 0.1 eV (6%) either way. Those are all in Si, SiGe, SiC or SiO₂, and no other material's, passivant's or step's energy was checked. In 162 cases drawn at random, a wider search from another seed found a top over 0.1 eV lower in r²SCAN for 11, by up to 1.05 eV (65% of its barrier). In 124 cases, VASP's r²SCAN barrier on the same structures differed by 0.01 eV on average (0.9%). A site alone was relaxed once from the clean stack's structure, with no search for lower forms. ", "notes": ["In HSE06 the molecule starts bonded to Hf140, 1.45 eV under the separated parts, so the barrier from the start includes freeing it from there."], "conventions": "The reaction energy is the end's less the start's. Each is this route's own local minimum, with the reactants or the products side by side, and their lowest form can lie well under it. Atoms keep their numbers in the clean stack, but for added ones and the site's own H, which follow those, and z runs across the layers. Each near atom is given in one periodic image, so a bond may cross the cell's edge. An IAO charge is an atom's charge in our DFT code's intrinsic atomic orbitals.", "bonds_in_HSE06": {"broken": ["Si95–Si96", "Hf140–O290", "O290–H292"], "formed": ["Si95–H292", "Si96–O290"]}, "barrier_eV": {"HSE06": 3.3, "HISS": 3.53, "r²SCAN": 3.19, "r²SCAN+rVV10": 3.21, "RPBE": 3.07}, "reverse_barrier_eV": {"HSE06": 1.62, "HISS": 1.84, "r²SCAN": 1.61, "r²SCAN+rVV10": 1.6, "RPBE": 1.39}, "reaction_energy_eV": {"HSE06": 1.68, "HISS": 1.68, "r²SCAN": 1.58, "r²SCAN+rVV10": 1.61, "RPBE": 1.68}, "eV over the neutral site alone and H₂O in the gas": {"start": {"HSE06": -1.45, "HISS": -1.57, "r²SCAN": -1.63, "r²SCAN+rVV10": -1.84, "RPBE": -0.95}, "top": {"HSE06": 1.85, "HISS": 1.95, "r²SCAN": 1.56, "r²SCAN+rVV10": 1.37, "RPBE": 2.12}, "end": {"HSE06": 0.23, "HISS": 0.11, "r²SCAN": -0.05, "r²SCAN+rVV10": -0.23, "RPBE": 0.72}}, "agreement_of_the_functionals": {"spread_of_the_barrier": "0.46 eV, or 14% of HSE06's barrier", "all_give_the_reaction_energy_one_sign": true}, "paths": {"HSE06": {"distance_along_it_angstrom": [0.0, 1.3, 2.66, 4.06, 5.4, 6.63, 7.76], "uncorrected_energy_eV": [0.0, 0.25, 1.05, 1.67, 3.29, 1.77, 1.67], "lengths_angstrom": {"Si95–Si96": [2.48, 2.47, 2.48, 2.54, 2.96, 3.34, 3.36], "Si95–H292": [4.04, 3.39, 2.82, 2.37, 1.76, 1.54, 1.52], "Si96–O290": [4.73, 4.22, 3.57, 2.71, 1.88, 1.68, 1.67], "Hf140–O290": [2.17, 2.29, 3.22, 4.18, 4.64, 4.67, 4.82], "O290–H292": [0.99, 0.97, 0.97, 0.96, 1.27, 2.29, 2.29]}}, "r²SCAN": {"distance_along_it_angstrom": [0.0, 0.25, 1.59, 3.0, 4.18, 5.44, 7.15], "uncorrected_energy_eV": [0.0, 0.0, 0.36, 1.17, 1.74, 3.18, 1.57], "lengths_angstrom": {"Si95–Si96": [2.48, 2.48, 2.48, 2.49, 2.57, 2.95, 3.3], "Si95–H292": [4.04, 3.99, 3.25, 2.74, 2.31, 1.76, 1.54], "Si96–O290": [4.71, 4.61, 4.09, 3.38, 2.77, 1.91, 1.68], "Hf140–O290": [2.17, 2.17, 2.37, 3.46, 4.15, 4.63, 4.81], "O290–H292": [1.0, 1.0, 0.97, 0.97, 0.96, 1.28, 2.3]}}}, "hydrogen's_vibrations_in_r²SCAN": {"moving_atoms_with_all_others_held": ["H292"], "harmonic_modes_per_cm": {"start": [840, 1296, 2989], "top": ["1205i", 829, 1539], "end": [600, 1008, 1787]}, "zero_point_energy_to_add_eV": {"barrier": {"H": -0.171, "D": -0.121}, "reverse_barrier": {"H": -0.064, "D": -0.045}, "reaction_energy": {"H": -0.107, "D": -0.076}}}, "rates": {"about": "Estimates as (kT/h) exp(−barrier/kT), with any zero-point term above, and with no entropy or tunnelling. They are for atoms that already lie as at that end, so the supply of a reactant isn't in them. A barrier under 0.15 eV has none, nor has a path with no top between its ends, or an end that is held or that lies over a dip. The isotope ratio is from the harmonic partition functions of the modes above. An error of 0.1 eV is a factor of 18 at 125 °C, and of 6 at 400 °C.", "forward at 125 °C": {"log10_per_second": {"HSE06": -26.7, "HISS": -29.6, "r²SCAN": -25.3, "r²SCAN+rVV10": -25.5, "RPBE": -23.8}, "spread_in_decades": 5.8, "rate_over_that_with_D_for_every_moving_H": 4.3}, "forward at 400 °C": {"log10_per_second": {"HSE06": -10.3, "HISS": -12.0, "r²SCAN": -9.5, "r²SCAN+rVV10": -9.6, "RPBE": -8.6}, "spread_in_decades": 3.4, "rate_over_that_with_D_for_every_moving_H": 2.4}, "reverse at 125 °C": {"log10_per_second": {"HSE06": -6.8, "HISS": -9.6, "r²SCAN": -6.7, "r²SCAN+rVV10": -6.5, "RPBE": -3.9}, "spread_in_decades": 5.7, "rate_over_that_with_D_for_every_moving_H": 1.9}, "reverse at 400 °C": {"log10_per_second": {"HSE06": 1.5, "HISS": -0.1, "r²SCAN": 1.6, "r²SCAN+rVV10": 1.6, "RPBE": 3.2}, "spread_in_decades": 3.3, "rate_over_that_with_D_for_every_moving_H": 1.6}}, "electrons_in_HSE06": {"gap of Si₀.₅Ge₀.₅, eV": 0.74, "start": {"iao_charges": {"O290": -0.69, "H291": 0.44, "H292": 0.4, "Si96": 0.56, "Si95": 0.58}}, "top": {"iao_charges": {"O290": -0.77, "H291": 0.41, "H292": 0.17, "Si96": 0.9, "Si95": 0.54}}, "end": {"iao_charges": {"O290": -0.84, "H291": 0.4, "H292": -0.17, "Si96": 1.08, "Si95": 0.77}}}, "ends_in_HSE06": {"start": [{"atom": "O290", "bonds_angstrom": {"H291": 0.962, "H292": 0.994, "Hf140": 2.171}, "bond_angles_degrees": [109.9, 112.2, 112.5]}, {"atom": "H291", "bonds_angstrom": {"O290": 0.962}}, {"atom": "H292", "bonds_angstrom": {"O290": 0.994}}, {"atom": "Si96", "bonds_angstrom": {"O107": 1.679, "Si88": 2.386, "Ge87": 2.47, "Si95": 2.477}, "bond_angles_degrees": [98.2, 101.2, 105.9, 112.7, 114.0, 122.7]}, {"atom": "Si95", "bonds_angstrom": {"O106": 1.656, "Ge84": 2.39, "Ge85": 2.426, "Si96": 2.477}, "bond_angles_degrees": [103.4, 103.5, 106.2, 112.0, 112.3, 119.5]}], "end": [{"atom": "O290", "bonds_angstrom": {"H291": 0.96, "Si96": 1.671}, "bond_angles_degrees": [117.1]}, {"atom": "H291", "bonds_angstrom": {"O290": 0.96}}, {"atom": "H292", "bonds_angstrom": {"Si95": 1.516}}, {"atom": "Si96", "bonds_angstrom": {"O107": 1.66, "O290": 1.671, "Ge87": 2.458, "Si88": 2.516}, "bond_angles_degrees": [87.3, 95.7, 97.2, 98.9, 142.5, 148.9]}, {"atom": "Si95", "bonds_angstrom": {"H292": 1.516, "O106": 1.631, "Ge84": 2.344, "Ge85": 2.365}, "bond_angles_degrees": [88.2, 106.2, 107.7, 110.2, 115.6, 124.6]}]}, "near_atoms_in_HSE06_angstrom": {"start": {"H292": [-0.86, -0.23, 3.05], "O290": [-1.07, 0.74, 3.16], "Si95": [-0.31, -1.31, -0.81], "Si96": [1.59, 0.28, -0.72], "H291": [-0.7, 1.24, 2.43], "O106": [-0.95, -1.6, 0.69], "O107": [2.24, 0.48, 0.82], "Ge84": [-2.16, -0.43, -2.04], "Ge87": [0.56, 2.13, -1.99], "Si160": [-0.96, -2.61, 1.94], "Si93": [-1.39, 3.11, -0.96], "Si92": [-3.2, 1.47, -0.92], "O169": [-0.41, -1.77, 3.22], "Ge79": [-0.79, 0.85, -3.59], "Si88": [3.19, -0.53, -2.3], "H104": [-1.13, 3.59, 0.43], "Ge85": [0.56, -3.16, -2.11], "Si175": [3.29, 0.12, 2.03], "O220": [0.2, -3.69, 1.68], "O242": [2.56, 0.39, 3.48], "O129": [3.69, -1.43, 1.89], "Si80": [1.87, -1.89, -3.68], "O97": [3.4, -3.23, -0.52], "O201": [0.32, 2.86, 3.87], "O236": [-2.46, -3.07, 2.34], "Si91": [4.45, -2.09, -1.13], "Si94": [2.29, -4.36, -0.97], "Si282": [0.01, -2.17, 4.76], "O101": [-3.3, -4.03, 0.21], "Hf140": [-0.43, 1.49, 5.09], "O139": [-0.03, -0.7, 5.43], "O173": [-2.2, 0.92, 5.9], "O252": [1.42, 1.23, 5.87], "O143": [-3.1, -1.55, 5.56]}, "top, those over 0.1 Å from the start": {"H292": [0.0, 0.0, 0.0], "O290": [0.21, 1.09, 0.63], "Si95": [-0.47, -1.47, -0.84], "Si96": [1.61, 0.6, -0.53], "H291": [0.42, 0.97, 1.56], "O106": [-1.08, -1.94, 0.62], "O107": [2.63, 0.56, 0.79], "Ge87": [0.55, 2.22, -2.06], "Si160": [-1.02, -2.69, 2.03], "Si88": [3.09, -0.47, -2.2], "Si175": [3.48, 0.1, 2.08], "O220": [0.12, -3.82, 1.94], "O242": [2.67, 0.39, 3.5], "O201": [0.34, 2.67, 3.85], "O236": [-2.53, -3.11, 2.46], "Hf140": [-0.36, 1.44, 5.22], "O173": [-2.21, 0.88, 5.75], "O252": [1.51, 1.2, 5.93]}, "end, those over 0.1 Å from the start": {"H292": [0.66, -0.86, -1.05], "O290": [0.27, 0.82, 0.47], "Si95": [-0.61, -1.68, -0.96], "Si96": [1.67, 0.74, -0.45], "H291": [0.28, 0.37, 1.32], "O106": [-1.0, -1.82, 0.61], "O107": [2.75, 0.72, 0.81], "Ge84": [-2.26, -0.48, -2.11], "Ge87": [0.55, 2.24, -2.05], "Si88": [3.05, -0.47, -2.17], "Ge85": [0.48, -3.36, -2.22], "Si175": [3.54, 0.18, 2.11], "O220": [0.14, -3.78, 1.85], "O242": [2.7, 0.43, 3.51], "O97": [3.3, -3.23, -0.54], "O201": [0.35, 2.73, 3.87], "Hf140": [-0.34, 1.48, 5.21], "O173": [-2.19, 0.91, 5.76], "O252": [1.51, 1.23, 5.94]}}, "other_routes_in_r²SCAN": ["Its top lies 0.12 eV under the given one's, and in it Si92–O290 also forms, Si95–H292 also forms and Si95–O290 doesn't change as named."], "run_times": ["r²SCAN relaxation in our DFT code (289 atoms): 192 s on 16 vCPUs (AMD EPYC).", "r²SCAN single point with a search for lower states in our DFT code, 2 runs (288 to 289 atoms): 392 to 777 s each on 32 vCPUs (Intel Xeon).", "sketches of the reaction's routes from a model of springs: 5 s on 2 vCPUs (AMD EPYC).", "searches for saddles and their ends with a learned potential, and not DFT (291 atoms): 67 s on one shared H100.", "r²SCAN single point in our DFT code, 8 runs (291 atoms): 92 to 461 s each on 16 vCPUs (AMD EPYC, AMD EPYC 9755, Intel Xeon).", "r²SCAN relaxation of a reaction's end in our DFT code, 12 runs (291 atoms): 278 to 1,930 s each on 16 vCPUs (AMD EPYC, Intel Xeon, Intel Xeon 6975P-C).", "search of the reaction's routes with the learned potential PET-MAD (291 atoms): 1,191 s on 16 vCPUs (AMD EPYC).", "r²SCAN elastic band in our DFT code, 2 runs (291 atoms): 1,472 to 1,685 s each on 32 vCPUs (Intel Xeon).", "r²SCAN elastic band in our DFT code (291 atoms): 80 s on one H100.", "r²SCAN single point with a search for lower states in our DFT code, 3 runs (291 atoms): 22 to 29 s each on one H100.", "r²SCAN relaxation of a reaction's end in our DFT code (288 atoms): 26 s on one H100.", "HSE06 relaxation in our DFT code (289 atoms): 46 s on one H200.", "HSE06 single point with a search for lower states in our DFT code (289 atoms): 80 s on one H200.", "HSE06 relaxation of a reaction's end in our DFT code, 3 runs (288 to 291 atoms): 27 to 33 s each on one H100.", "HSE06 elastic band in our DFT code (291 atoms): 245 s on one H100.", "HSE06 single point with a search for lower states in our DFT code, 4 runs (288 to 291 atoms): 83 to 93 s each on one H100.", "HISS single point with a search for lower states in our DFT code, 4 runs (288 to 291 atoms): 101 to 122 s each on one H100.", "HISS single point with a search for lower states in our DFT code (289 atoms): 98 s on one H200.", "RPBE single point with a search for lower states in our DFT code, 3 runs (291 atoms): 14 to 16 s each on one H100.", "RPBE single point with a search for lower states in our DFT code, 2 runs (288 to 289 atoms): 175 to 214 s each on 32 vCPUs (Intel Xeon).", "r²SCAN+rVV10 single point with a search for lower states in our DFT code, 3 runs (291 atoms): 17 to 23 s each on one H100.", "r²SCAN+rVV10 single point with a search for lower states in our DFT code, 2 runs (288 to 289 atoms): 146 to 162 s each on 32 vCPUs (AMD EPYC).", "r²SCAN displacements of hydrogen in our DFT code, 3 runs (291 atoms): 330 to 557 s each on 16 vCPUs (AMD EPYC)."]}